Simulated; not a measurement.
{"formula": "Cs2KRuF6", "space_group": "Fm-3m", "property": "effective masses", "method": {"name": "r²SCAN without spin–orbit coupling or phonons, as the bare bands' conductivity masses, averaged over each edge's carriers at 300 K", "program": "The DFT code and BoltzTraP2 26.3.1"}, "notes": ["The distance to the next band is the least at one k-point, among the states within 0.1 eV of the edge.", "The masses are averaged over magnetic domains.", "A density-of-states mass is that of one band with both spins which would hold as many carriers.", "The moments are held in their order, which a real crystal may have lost at 300 K. Another order, even of nearly the same energy, can halve or double a heavy mass.", "The remaining notes are on the crystal's structure and ground state.", "r²SCAN can choose the wrong magnetic order, or give one to a crystal that really has none."], "caution": "Some of these results are doubtful; see the notes after them.", "values": {"electron_mass_mₑ": 15, "electron_density_of_states_mass_mₑ": 7.2, "effective_density_of_conduction_states_at_300_K_per_cm3": 4.9e+20, "conduction_bottom_at": "X", "distance_to_the_next_conduction_band_of_its_spin_eV": 1.73, "distance_to_the_conduction_bottom_of_the_other_spin_eV": 1.58, "hole_mass_mₑ": 28, "hole_density_of_states_mass_mₑ": 22, "effective_density_of_valence_states_at_300_K_per_cm3": 2.6e+21, "valence_top_at": "X", "distance_to_the_next_valence_band_of_its_spin_eV": 0.0, "distance_to_the_valence_top_of_the_other_spin_eV": 0.37}, "structure": {"cell": {"a": 9.097}, "sites": [["Cs", "8c", 0.25, 0.25, 0.25], ["K", "4a", 0, 0, 0], ["Ru", "4b", 0.5, 0.5, 0.5], ["F", "24e", 0.2794, 0, 0]], "relaxed_in": "r²SCAN", "starting_structure": "a calculated one from the Materials Project"}, "ground_state": {"method": "r²SCAN", "program": "dft", "energy_above_hull_meV_per_atom": 0, "magnetic_order": "ferromagnetic", "kind_of_order_is_decided_in_this_method": false}, "notes_on_the_results": {"notes": ["The valence band comes within 0.02 eV of its top at X too.", "The gap of these bands, 0.80 eV, is well under HSE06's, 2.66, so their edges may be other states than the real ones, or have other shapes.", "The remaining notes are on the crystal's structure and ground state.", "The magnetic order is undecided, since the lowest states are too close to rank with confidence.", "A distortion to a lower symmetry strains the crystal by up to 0.9% and shifts atoms by up to 0.02 Å, which is averaged out in the structure that is given.", "Without a U, the gap in r²SCAN of a compound with moments on an open d shell can be several times too narrow.", "The ground state leaves out spin–orbit coupling, which is strong on Ru, and can change or remove the moments, and with them the order and any gap."], "on_the_method": {"known_error": "We have no test on magnets or on bands as narrow as its electrons' and holes', whose masses depend strongly on the functional, and whose real carriers often hop as small polarons."}}, "run_times": {"this_property": ["r²SCAN single point with band energies, 4 runs (10 atoms, 200 k-points, spin-polarised): from 7 s (bands at 40 k-points) to 28 s (bands at 320 k-points) on 16 vCPUs (Intel Xeon), summing to 74 s.", "r²SCAN single point with band energies (10 atoms, 200 k-points, bands at 1 k-point, spin-polarised): 19 s on 4 vCPUs (Intel Xeon).", "BoltzTraP2, band interpolation and Boltzmann transport (10 atoms, 5 bands, 73 irreducible k-points): 4 s on 4 vCPUs (AMD EPYC).", "Together these used 21 vCPU-minutes."]}}